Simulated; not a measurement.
{"formula": "FePd12Sn3", "space_group": "P4/mmm", "property": "plasma frequency and Fermi velocity", "method": {"name": "r²SCAN", "program": "The DFT code and BoltzTraP2 26.3.1", "known_error": "In our tests on 28 metals, its plasma frequencies missed the measured ones by 13% in the median and were mostly too high, most of all in the magnets Fe and FeSn, at 1.7 and 2.6 times the measured."}, "notes": ["BoltzTraP2 interpolated the bands from 546 irreducible k-points. The sums over the Fermi surface are at 300 K, without spin–orbit coupling. The plasma frequency is Drude's, unscreened. All electrons are taken to have one mean free path λ, which isn't calculated. Correlations that make electrons heavier are left out.", "These are the figures of the magnetic order that is given, and can change much with that order.", "The remaining notes are on the crystal's structure and ground state.", "r²SCAN puts the magnetic metals Cr, Fe and Co too low in energy beside many of their compounds, so one that has been made can seem unstable, most of all where that element is among its competing phases.", "r²SCAN can give a metal moments that are too large, or that the real one lacks, and can choose the wrong order."], "caution": "The crystal's structure or ground state is in some doubt; see the notes after the results.", "structure": {"cell": {"a": 3.976, "c": 15.81}, "sites": [["Fe", "1a", 0, 0, 0], ["Pd", "1c", 0.5, 0.5, 0], ["Pd", "1d", 0.5, 0.5, 0.5], ["Pd", "2h", 0.5, 0.5, 0.2457], ["Pd", "4i", 0, 0.5, 0.1173], ["Pd", "4i", 0, 0.5, 0.3725], ["Sn", "1b", 0, 0, 0.5], ["Sn", "2g", 0, 0, 0.2443]], "relaxed_in": "r²SCAN", "starting_structure": "a calculated one from the Alexandria database"}, "values": {"plasma_frequency_eV": 2.75, "rms_fermi_velocity_1e5_m_per_s": 3.18, "resistivity_times_mean_free_path_1e-16_ohm_m2": 25.1, "lowest_plasma_frequency_eV": 2.48, "highest_plasma_frequency_eV": 2.88, "resistivity_times_mean_free_path_along_best_axis_1e-16_ohm_m2": 23.4, "resistivity_times_mean_free_path_along_worst_axis_1e-16_ohm_m2": 29.2, "spin_polarisation_of_current_percent": 44}, "ground_state": {"method": "r²SCAN", "program": "dft", "energy_above_hull_meV_per_atom": 14, "magnetic_order": "ferromagnetic", "kind_of_order_is_decided_in_this_method": false}, "notes_on_the_results": {"notes": ["The plasma frequency is 2.88 eV in the ab plane and 2.48 along c, with a root mean square of 2.75.", "The resistivity times λ is 23.4 × 10⁻¹⁶ Ω m² in the ab plane and 29.2 along c, with a harmonic mean of 25.1.", "The mean plasma frequency is 2.34 eV for the majority spin and 1.45 eV for the minority spin, which add in squares. In these sums the two spins have 0.15 and 0.30 states per eV and atom, with root-mean-square velocities of 4.73 and 2.04 × 10⁵ m/s. With one relaxation time, the current's spin polarisation is 44%, in favour of the majority spin.", "The remaining notes are on the crystal's structure and ground state.", "The magnetic order is undecided, since the lowest states are too close to rank with confidence."]}, "run_times": {"this_property": ["r²SCAN single point with band energies, 11 runs (16 atoms, 1,152 k-points, spin-polarised): from 52 s to 3.5 min (both of those: bands at 160 k-points) on 16 vCPUs, summing to 22 min.", "BoltzTraP2, band interpolation and Boltzmann transport, 4 runs (16 atoms): from 5 s (21 bands, 44 irreducible k-points) to 7 s (22 bands, 546 irreducible k-points) on 4 vCPUs (AMD EPYC), summing to 24 s.", "Together these used 6.0 vCPU-hours."]}}